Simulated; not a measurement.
{"formula": "Sc4Cr2Ga3C3", "space_group": "C2/c", "property": "relaxed structure and formation energy", "method": {"name": "r²SCAN", "program": "dft", "known_error": "On magnetic metals in our tests, it missed measured formation enthalpies by 0.08 eV per atom and volumes by 2% on average. Its competing phases and elements may have used any of our builds. Put on one zero, their energies agreed within 0.13 meV per atom in nine of ten, but about one magnetic run in fifty ended in another state."}, "notes": ["A learned potential took the relaxation's first steps, and DFT finished it. No distortion of lower symmetry was looked for, except any that an order of spins or orbitals brings, so the crystal may be unstable against one.", "The hull is built from a list of measured and predicted phases of these elements, in the same method. Most of those were relaxed by a learned potential and then loosely by DFT, which in a few left the potential's cell as it was.", "In our tests the cohesive energies of 22 transition metals missed by 0.4 eV per atom on average, and a compound carries its elements' errors in proportion.", "The states at the Fermi level are averaged over about 0.1 eV.", "A label such as Sc1 counts that element's sites, in the structure's order.", "Our list of phases has no other structure of this formula, so none was compared.", "r²SCAN puts the magnetic metals Cr, Fe and Co too low in energy beside many of their compounds, so one that has been made can seem unstable, most of all where that element is among its competing phases. In our tests, the formation energies of CoSb, Co₂P, Zr₂Co, HfCo₂, FeGe, FeSi and Cr₃Si lay about 0.1 to 0.2 eV per atom above measured ones, but those of Pt's alloys with Cr or Fe (CrPt₃, FePt, FePt₃ and Fe₃Pt) lay about as far below.", "r²SCAN can give a metal moments that are too large, or that the real one lacks, and can choose the wrong order."], "structure": {"cell": {"a": 9.511, "b": 5.542, "c": 13.548, "beta": 104.1}, "sites": [["Sc", "8f", 0.1158, 0.0728, 0.0973], ["Sc", "8f", 0.2116, 0.0906, 0.403], ["Cr", "8f", 0.064, 0.4111, 0.9289], ["Ga", "4e", 0, 0.848, 0.25], ["Ga", "8f", 0.1337, 0.4495, 0.2475], ["C", "4c", 0.25, 0.25, 0], ["C", "8f", 0.0768, 0.2688, 0.5]], "relaxed_in": "r²SCAN", "before_relaxation": {"source": "a calculated one from the Open Quantum Materials Database", "space_group": "C2/c", "cell": {"a": 9.478, "b": 5.533, "c": 13.591, "beta": 103.86}, "sites": [["Sc", "8f", 0.1164, 0.073, 0.0965], ["Sc", "8f", 0.2121, 0.0875, 0.4034], ["Cr", "8f", 0.0644, 0.4127, 0.9306], ["Ga", "4e", 0, 0.8473, 0.25], ["Ga", "8f", 0.1358, 0.4438, 0.2478], ["C", "4c", 0.25, 0.25, 0], ["C", "8f", 0.0762, 0.2714, 0.5]]}}, "values": {"formation_energy_eV_per_atom": -0.519, "energy_above_hull_meV_per_atom": 44, "cohesive_energy_eV_per_atom": 5.06, "band_gap_eV": 0.0, "states_at_fermi_level_per_eV_per_atom": 0.31, "unenhanced_sommerfeld_coefficient_mJ_per_K2_per_mol_of_atoms": 0.73, "density_g_per_cm3": 5.07, "volume_Å3_per_atom": 14.43, "magnetic_order": "antiferromagnetic", "kind_of_order_is_decided_in_this_method": true, "net_moment_μB_per_formula_unit": 0.0, "dimensions_of_bonding": 3, "is_polar": false, "nearest_neighbours_Å": {"Cr–C": 1.99, "Sc–C": 2.26, "Ga–Ga": 2.55}, "neighbours": {"Sc1 and Sc2": "3 C at 2.26 to 2.28 Å, 3 Ga at 2.85 to 2.90 Å, 4 Cr at 2.89 to 3.31 Å and 5 Sc at 3.10 to 3.31 Å", "Cr": "3 C (1 at 1.99 and 2 at 2.01 Å), 1 Cr at 2.70 Å, 3 Ga (1 at 2.75, 1 at 2.77 and 1 at 2.81 Å) and 8 Sc at 2.89 to 3.31 Å", "Ga1 and Ga2": "2 Ga at 2.55 to 2.56 Å, 2 Cr at 2.75 to 2.81 Å and 4 Sc at 2.85 to 2.90 Å", "C1": "2 Cr at 2.01 Å (180° apart) and 4 Sc (2 at 2.27 and 2 at 2.28 Å) [CCr₂Sc₄ octahedron, angles 85 to 95°]", "C2": "2 Cr at 1.99 and 2.01 Å (85° apart) and 4 Sc (2 at 2.26, 1 at 2.27 and 1 at 2.28 Å) [CCr₂Sc₄ octahedron, angles 85 to 101°]"}, "lowest_mixture_of_other_formulas": [{"formula": "Sc2Cr4Ga3C3", "space_group": "C2/c", "share_of_atoms": 0.423, "formation_energy_eV_per_atom": -0.424, "structure_is_from": "OQMD"}, {"formula": "Sc3CrC4", "space_group": "Immm", "share_of_atoms": 0.206, "formation_energy_eV_per_atom": -0.552, "structure_is_from": "Alexandria"}, {"formula": "Sc3GaC", "space_group": "Pm-3m", "share_of_atoms": 0.206, "formation_energy_eV_per_atom": -0.786, "structure_is_from": "the Materials Project"}, {"formula": "Sc3Ga5", "space_group": "Pnma", "share_of_atoms": 0.165, "formation_energy_eV_per_atom": -0.655, "structure_is_from": "the Materials Project"}], "energy_above_that_mixture_meV_per_atom": 44}, "notes_on_the_results": {"notes": ["Through its 3 C, each Sc shares edges with 2 Sc and 1 Cr, and corners with 5 Sc (Sc–C–Sc 87 to 180°) and 4 Cr. Through its 3 C, Cr shares edges with 2 Sc and 1 Cr, and corners with 8 Sc and 1 Cr (Cr–C–Cr 180°). That count leaves out Ga.", "The formation energy is relative to hcp Sc (ferromagnetic in r²SCAN, unlike the real metal; the moments lower that metal by about 40 meV per Sc atom), antiferromagnetic bcc Cr, α-Ga and graphite."]}, "run_times": {"relaxation_and_ground_state": ["The learned potential PET-OMat, first guess at the structure, which DFT may not use (24 atoms): 12 s on 4 vCPUs (Intel Xeon).", "r²SCAN single point, 27 runs: from 6 s (24 atoms, 90 k-points, light settings) to 2.3 min (48 atoms, 144 k-points, spin-polarised) on 16 vCPUs, summing to 17 min.", "r²SCAN relaxation, 8 runs: from 20 s (24 atoms, 120 k-points, 6 steps) to 88 s (24 atoms, 120 k-points, spin-polarised, 8 steps) on 16 vCPUs, summing to 8.2 min.", "r²SCAN single point with band energies (48 atoms, 144 k-points, bands at 112 k-points, spin-polarised): 2.7 min on 16 vCPUs (AMD EPYC).", "Together these used 7.4 vCPU-hours."]}}